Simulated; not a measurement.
{"formula": "Pb2Mn(HF2)F8", "space_group": "P-1", "property": "refractive index and optical absorption", "method": {"name": "r²SCAN+U by independent particles, moved to HSE06's gap, without excitons, local fields, phonons or spin–orbit coupling", "program": "dft", "known_error": "Our tests don't cover a spectrum that fails its checks."}, "notes": ["HSE06 can hold up moments and open a false gap in a compound that is really a metal, as many with one d electron or a mixed valence are.", "The remaining notes are on the crystal's structure and ground state.", "In our tests on five chlorides and bromides, the gap in r²SCAN with a U was up to 1.5 eV too narrow. We have tested no fluoride, whose gap may be several eV too narrow.", "r²SCAN+U can choose the wrong magnetic order, or give one to a crystal that really has none."], "caution": "Some of these results are doubtful; see the notes after them.", "values": {"refractive_index_at_589_nm": null, "onset_of_direct_absorption_at_1_per_μm_eV": null}, "structure": {"cell": {"a": 4.532, "b": 4.704, "c": 8.431, "alpha": 87.79, "beta": 75.75, "gamma": 85.45}, "sites": [["Pb", "2i", 0.3523, 0.4989, 0.2924], ["Mn", "1a", 0, 0, 0], ["H", "1f", 0.5, 0, 0.5], ["F", "2i", 0.0754, 0.1433, 0.1803], ["F", "2i", 0.1857, 0.2789, 0.8697], ["F", "2i", 0.2211, 0.5132, 0.578], ["F", "2i", 0.3485, 0.7688, 0.9689], ["F", "2i", 0.4031, 0.0179, 0.3878]], "relaxed_in": "r²SCAN+U (U = 1.7 eV on Mn)", "starting_structure": "a calculated one from the Open Quantum Materials Database"}, "ground_state": {"method": "r²SCAN+U", "program": "dft", "energy_above_hull_meV_per_atom": 86, "magnetic_order": "antiferromagnetic"}, "notes_on_the_results": {"notes": ["The unshifted direct gap is under 0.15 eV. The dipoles grow as one over that gap, and a shift doesn't shrink them, so the absorption near the edge can be far too high. So none of the figures in these notes is given as a value.", "Optical spectrum by independent particles, in the DFT code with r²SCAN+U, without excitons, local fields, phonons or spin–orbit coupling. Every transition is moved up by 0.19 eV, which makes the least direct gap 0.32 eV, as in HSE06. That is also its band gap.", "The transition across r²SCAN+U's least direct gap is weak: its Kane energy 2|p|²/m is 0.07 eV, as a mean over polarisations. No transition at that point up to 3.0 eV higher has a mean Kane energy of 1 eV.", "Averaged over polarisations, absorption reaches 1 per μm (10⁴ cm⁻¹) at 0.32 eV, which is at the band gap of 0.32 eV, and 10 per μm at 0.45 eV. At 589 nm (2.10 eV) it is 6.2 per μm.", "Some polarisation reaches 1 per μm at 0.32 eV, and at 0.43 eV all of them do, a spread of 0.11 eV. The first polarisation lies at 19° from c and the last at 46° from a, 75° apart.", "Up to 7 eV, the mean ε₂, smoothed by 0.1 eV, has 5 peaks, of which the lowest in energy and the most prominent are 18 at 0.5 eV, 1.7 at 1.8 eV, 2.2 at 3.4 eV and 2.4 at 5.1 eV.", "With the ions held, the mean permittivity is 14.02 in the static limit, for a long-wave index of 3.74 and a birefringence of 2.619. At 589 nm the mean refractive index is 1.64 (1.50 at 9° from c, 1.68 at 37° from a and 1.73 at 33° from b), with a birefringence of 0.230. That photon's energy lies above the direct gap, so the index there is the real part of a complex one, and can change fast with the wavelength. The mean index rises by 0.1145 from 656 to 486 nm, for an Abbe number of 5.6, which doesn't count, since the crystal absorbs at or near those wavelengths.", "Sunlight (AM1.5G) offers 68.7 mA/cm² above the band gap of 0.32 eV, of which a film 500 nm thick on a mirror, with no reflection at its front, absorbs 68.3. With only the radiative loss of a perfect absorber with that gap, the film's efficiency would be 5.8%.", "The shift exceeds the gap that it corrects, so the strength of the absorption near the edge is uncertain. In a magnet one shift for all transitions is crude, and those within an ion's own shell, which colour many such crystals, are missing. With Pb, spin–orbit coupling could lower the edge by anything from almost nothing to about 1.2 eV, and no value from this spectrum is corrected for that. If p, d or f levels of Pb form a band edge, spin–orbit coupling mixes them, which can brighten a weak or forbidden transition, though not one that parity forbids, and can shrink the spread between polarisations.", "The remaining notes are on the crystal's structure and ground state.", "Started from a learned potential's guess instead, DFT relaxes the crystal into another form, with space group P-1 and 12.75 Å³ per atom, which is 11 meV per atom lower, and which the energy above the hull doesn't count."]}, "run_times": {"this_property": ["HSE06 single point with band energies, 3 runs (28 atoms, 32 k-points, spin-polarised): from 60 s to 2.5 min (both of those: bands at 3 k-points) on 16 vCPUs, summing to 5.6 min.", "PBEsol+U single point, 6 runs (28 atoms, 12 k-points, spin-polarised): 17 to 28 s each on 4 vCPUs (Intel Xeon), summing to 2.5 min.", "PBEsol+U search for the lowest filling of the orbitals (28 atoms, 12 k-points, spin-polarised, light settings): 25 s on 4 vCPUs (Intel Xeon).", "r²SCAN+U single point with independent-particle optics (28 atoms, 264 k-points, 132-point k-mesh for the optics, 202 bands, k·p interpolation between the k-points, spin-polarised): 1.8 min on 16 vCPUs (AMD EPYC).", "r²SCAN+U single point with independent-particle optics (28 atoms, 264 k-points, 1 k-point for the optics, 42 empty bands, spin-polarised): 3.0 min on 16 vCPUs (Intel Xeon).", "Together these used 2.9 vCPU-hours."]}}